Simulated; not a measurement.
{"formula": "RbNaTl2Cl4", "space_group": "P2/m", "property": "spin–orbit splittings at the band edges", "method": {"name": "r²SCAN with spin–orbit coupling", "program": "dft", "known_error": "In our tests on 11 semiconductors with no atom heavier than tellurium, r²SCAN's split-off energies were typically 5% under the measured ones (in Carrier and Wei, arXiv:cond-mat/0403409), while its gaps are usually too narrow, and its spin splittings have had only one test against measurement (Sakano et al., arXiv:1205.3005)."}, "notes": ["The bands, and so the gap, were made self-consistent with spin–orbit coupling, with no atom moved.", "The crystal has an inversion, which with time reversal keeps every level twofold, so no band's spins are split.", "Coordinates of k are in the reciprocal axes of the conventional cell.", "The remaining notes are on the crystal's structure and ground state.", "Without spin–orbit coupling, the gap in r²SCAN+rVV10 of a halide of Tl or Pb is typically about 10% too narrow.", "With spin–orbit coupling a gap in r²SCAN+rVV10 is usually too narrow, so it needn't be nearer the real one than the gap without."], "values": {"r²SCAN_gap_without_the_coupling_eV": 3.41, "r²SCAN_gap_with_the_coupling_eV": 3.16, "valence_top_at": "zone-boundary point k = (0.5, 0.5, 0)", "conduction_bottom_at": "zone-boundary point k = (0.5, 0.5, −0.5)", "valence_spin_splitting_meV": 0, "valence_spin_splitting_coefficient_α_eV_Å": 0, "conduction_spin_splitting_meV": 0, "conduction_spin_splitting_coefficient_α_eV_Å": 0}, "structure": {"cell": {"a": 7.602, "b": 4.367, "c": 7.745, "beta": 108.84}, "sites": [["Rb", "1a", 0, 0, 0], ["Na", "1e", 0.5, 0.5, 0], ["Tl", "1f", 0, 0.5, 0.5], ["Tl", "1g", 0.5, 0, 0.5], ["Cl", "2m", 0.2746, 0, 0.7726], ["Cl", "2n", 0.2688, 0.5, 0.2358]], "relaxed_in": "r²SCAN+rVV10", "starting_structure": "a calculated one from the Alexandria database"}, "ground_state": {"method": "r²SCAN+rVV10", "program": "dft", "energy_above_hull_meV_per_atom": 58, "magnetic_order": "none"}, "notes_on_the_results": {"notes": ["Without the coupling, neither edge is a threefold level that lies clear of the other bands, so no split-off energy is given."]}, "run_times": {"this_property": ["r²SCAN single point, 2 runs (8 atoms): 7 s (36 k-points) and 17 s (144 k-points) on 4 vCPUs (Intel Xeon).", "r²SCAN single point with band energies, 3 runs (8 atoms, 36 k-points): from 9 s (bands at 10 k-points) to 16 s (bands at 47 k-points) on 4 vCPUs (Intel Xeon), summing to 41 s.", "r²SCAN+SOC single point with band energies (8 atoms, 36 k-points, with a search for the band edges over many further k-points): 10 s on 16 vCPUs (AMD EPYC).", "Together these used 7.0 vCPU-minutes."]}}